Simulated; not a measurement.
{"formula": "Ge3AsP2", "space_group": "C2/m", "property": "electric field gradients and quadrupole couplings", "method": {"name": "r²SCAN+rVV10", "program": "dft", "known_error": "In our tests on 74 crystals, 83 quadrupole couplings of various elements lay typically 10% from the measured ones, and within 25% four times in five, though small ones can be far off."}, "notes": ["The gradients are for atoms at rest. Vzz is the tensor's principal value of largest size. A coupling is the size of eQVzz/h, for the isotope's tabulated quadrupole moment Q (Stone, IAEA, INDC(NDS)-0833, 2021). A site's number counts its element's sites in the structure's order."], "caution": "The crystal's structure or ground state is in some doubt; see the notes after the results.", "structure": {"cell": {"a": 15.792, "b": 3.677, "c": 9.457, "beta": 103.54}, "sites": [["Ge", "4i", 0.0686, 0, 0.0932], ["Ge", "4i", 0.2584, 0, 0.7122], ["Ge", "4i", 0.3699, 0, 0.5701], ["As", "4i", 0.032, 0, 0.3353], ["P", "4i", 0.3371, 0, 0.3158], ["P", "4i", 0.346, 0, 0.9484]], "relaxed_in": "r²SCAN+rVV10", "starting_structure": "a calculated one, made by putting other elements into a structure from the Materials Project or the Crystallography Open Database and relaxing it with the learned potential PET-OMat"}, "values": {"sites": {"Ge1": {"Vzz_1e21_V_per_m2": -3.34, "asymmetry": 0.33, "isotope": "73Ge", "quadrupole_coupling_size_MHz": 15.8, "highest_NQR_line_MHz": 2.62}, "Ge2": {"Vzz_1e21_V_per_m2": -1.93, "asymmetry": 0.15, "isotope": "73Ge", "quadrupole_coupling_size_MHz": 9.15, "highest_NQR_line_MHz": 1.52}, "Ge3": {"Vzz_1e21_V_per_m2": -2.21, "asymmetry": 0.28, "isotope": "73Ge", "quadrupole_coupling_size_MHz": 10.5, "highest_NQR_line_MHz": 1.73}, "As": {"Vzz_1e21_V_per_m2": -7.56, "asymmetry": 0.48, "Vzz_axis": "at 53° to its shortest bond (to Ge)", "isotope": "75As", "quadrupole_coupling_size_MHz": 56.9, "highest_NQR_line_MHz": 29.5}, "P1": {"Vzz_1e21_V_per_m2": -5.56, "asymmetry": 0.03}, "P2": {"Vzz_1e21_V_per_m2": -4.41, "asymmetry": 0.23}}}, "ground_state": {"method": "r²SCAN+rVV10", "program": "dft", "energy_above_hull_meV_per_atom": 1, "magnetic_order": "none"}, "notes_on_the_results": {"notes": ["By Löwdin's projections, As's p orbital along the axis of Vzz holds 1.26 electrons, and the two across it 1.06 each on average. These counts move charge from anions to cations, so they compare only between sites with like neighbours, and to about 0.03 electron. In our tests an imbalance of under 0.2 electron followed the gradient poorly.", "The remaining notes are on the crystal's structure and ground state.", "At its size, the gap in r²SCAN+rVV10 is typically 20 to 40% too narrow, by our tests, and can be under half the real one."]}, "run_times": {"this_property": ["r²SCAN+rVV10 single point with electric field gradients (12 atoms, 150 k-points): 9 s on 16 vCPUs (AMD EPYC).", "r²SCAN+rVV10 single point (12 atoms, 150 k-points): 16 s on 16 vCPUs (AMD EPYC).", "Together these used 6.7 vCPU-minutes."]}}